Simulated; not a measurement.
{"material": "amorphous SiO₂/largely crystalline HfO₂ with an oxide layer of Mo, at 10.9×10¹⁴ cations/cm²", "family": "thinner and thicker dipole layers between amorphous silica and largely crystalline hafnia", "design": {"dopant": "Mo", "codopant": null, "share": 50, "cations": 12}, "added_cations_1e14_per_cm2": {"Mo": 10.88}, "method": "Learned potentials made this structure. NEP89 quenched the two films, and PET-MAD relaxed them, and then, with every mass set to 25 u, melted the middle of the stack at 5000 K, held it at 3200 K for 4.5 ps, cooled it to 1400 K in 9 ps and then to 100 K, and relaxed it. r²SCAN at 500 eV (PAW, Γ point, dipole correction) then relaxed it for up to 12 steps, towards 0.12 eV/Å. Atoms tagged 0 stayed where the potentials put them, and those tagged 2 moved as one body. The undoped stacks' and crystalline oxides' values were calculated beforehand in the DFT code, with the same PAW files. A threshold shift is the vacuum step of a blank, which is the same stack with a layer of HfO₂, less this stack's. The blank's layer has as many cations as this one. What HSE06 adds to the blank is taken from a blank with eight. No cell was tested for whether bonds still join the silica to the hafnia.", "check_against_measurements": "At this dose the method failed its check. With La, Al and Y, mean shifts from the blank were 0.37 V off, where predicting no shift gives 0.29, though the three came out in the measured order. From the stack with no layer, which wasn't the check's zero, they were 0.20 V off. The measured values were interpolated or scaled from other doses, and the other elements and quantities are unchecked at this one. No measured shift was compared for Mo.", "limits": "There is no silicon channel, gate metal or fixed charge, and the layer was put at the interface by hand. The potentials have no explicit long-range electrostatics. PET-MAD's energies favour large dipoles more than r²SCAN's do, so it probably exaggerates differences between layers. The slab's free faces can set its gap. The melt's height is fixed by an assumed volume for each oxide, which the added thickness mostly repeats.", "note": "This is one small glass. Its step scatters from glass to glass by 0.6 to 1.2 V, depending on the layer, so only the mean of many is a prediction. A state's shares are as the DFT code divides it among the atoms, and another division would give other shares.", "zero_of_the_shifts": "The blank only adds HfO₂ to HfO₂, which should shift nothing, yet its vacuum step lies 0.41 ± 0.05 V from that of the stack with no layer, for an unknown cause. So the zero of these shifts is unsure by about that much, and those from the blank were mostly more negative than the measured ones.", "threshold_shift_of_all_cells_V": {"mean": -0.455, "standard_error": 0.092, "cells": 126, "mean_from_the_stack_with_no_layer": -0.041}, "r2SCAN": {"vacuum_step_hafnia_less_silica_eV": 0.351, "slab_gap_eV": 1.442, "highest_filled_state_shares": {"O": 0.95, "Si": 0.0, "Hf": 0.05, "Mo": 0.0}, "lowest_empty_state_shares": {"O": 0.36, "Si": 0.0, "Hf": 0.01, "Mo": 0.62}, "threshold_shift_V": -2.343, "largest_force_left_eV_per_angstrom": 0.972, "dopants": {"Mo": {"effective_coordination_number": 3.73, "oxygen_bond_angstrom": 1.776, "share_of_its_oxygens_on_Si": 0.19, "share_of_its_oxygens_on_Hf": 0.19}}, "Si_O_Si_bridges": 44, "oxygens_on_one_Si": 8, "O_O_bonds": 0}, "structure_from_the_learned_potentials": {"cell_angstrom": [10.5, 10.5, 34.0], "elements": "O O Si O Si Si Si O O O O Si O O O O O O O Si O Si O Si O Si Si O O Si O Si O O O O O Si O O Si O Si Si O O Si O O O O Si Si O O O Si O Si O O O O O O O O Si O Si Si O Hf O O Hf O Hf O O Hf O Hf O O O O O Hf Hf O O Hf O O O O Hf O O Hf O O O O O O O Hf Hf O O O O Hf O Hf O Hf Hf O O Hf Hf Hf O O Hf O O Hf O Hf O O O O Hf O Hf O O O O O O O O Mo O O O Mo O Mo O O Mo O O O O Mo Mo Mo O Mo O O O Mo O Mo O O Mo O O O O O O O O O O O Mo O O O O", "tags": "011100011011011010010101011011011011110001000101111110110001100010011101221111111222212112211211212112111122122121222221122211212222211122112121111111111111111111111111111111111111111111111111", "positions_angstrom": [[1.367, 3.552, 9.444], [1.862, 5.114, 11.514], [6.944, 4.821, 9.898], [4.846, 4.068, 12.618], [2.68, 0.043, 7.649], [1.785, 3.06, 7.948], [7.221, 2.867, 6.333], [4.582, 9.358, 13.463], [8.79, 8.971, 11.292], [1.906, 1.447, 7.881], [6.461, 10.11, 11.923], [3.986, 8.068, 12.7], [5.672, 4.278, 9.036], [1.251, 8.055, 16.074], [4.883, 6.756, 12.978], [3.459, 10.0, 8.995], [1.333, 2.551, 11.913], [0.466, 3.497, 7.023], [2.461, 7.602, 8.975], [0.217, 3.009, 12.984], [6.526, 1.433, 5.932], [0.96, 4.959, 15.003], [8.234, 2.994, 7.685], [7.718, 10.108, 10.895], [9.153, 5.465, 6.955], [5.717, 5.452, 12.557], [7.478, 2.404, 11.352], [6.089, 9.77, 7.166], [8.352, 1.099, 10.982], [5.494, 0.118, 13.123], [8.081, 5.749, 9.274], [10.391, 8.739, 11.199], [7.46, 2.678, 12.946], [5.876, 3.805, 6.546], [9.942, 1.617, 13.271], [0.117, 7.125, 11.474], [6.239, 5.702, 11.062], [2.029, 3.596, 10.896], [10.291, 7.312, 8.268], [7.688, 7.738, 7.743], [4.943, 3.433, 7.856], [5.93, 2.189, 10.922], [8.811, 6.591, 8.076], [9.366, 3.856, 6.803], [3.839, 0.305, 6.501], [3.768, 8.366, 11.136], [5.399, 0.698, 6.898], [3.514, 2.99, 10.756], [10.036, 4.361, 12.309], [6.955, 5.208, 13.565], [2.594, 7.816, 13.489], [0.507, 5.729, 12.223], [7.3, 3.738, 14.174], [5.242, 8.067, 8.956], [7.914, 3.684, 10.523], [6.58, 5.422, 19.202], [3.756, 8.474, 9.527], [8.5, 3.417, 5.413], [6.584, 8.789, 8.333], [4.529, 1.402, 12.844], [0.642, 6.045, 13.815], [1.533, 9.385, 7.352], [3.312, 3.668, 7.646], [7.314, 9.8, 9.382], [6.424, 0.455, 14.445], [0.505, 9.265, 9.745], [5.182, 1.82, 8.088], [10.467, 0.115, 13.61], [8.216, 3.059, 17.588], [4.681, 2.666, 11.814], [1.046, 8.33, 8.531], [0.477, 9.7, 12.384], [8.332, 9.663, 27.052], [4.834, 0.598, 28.58], [8.054, 5.078, 21.134], [1.418, 0.16, 23.233], [1.254, 9.402, 24.871], [4.704, 5.414, 23.298], [8.397, 9.399, 24.888], [8.443, 9.974, 21.134], [10.083, 2.68, 24.452], [10.079, 5.531, 26.771], [1.327, 4.412, 27.056], [3.082, 0.275, 26.768], [3.08, 5.522, 26.762], [7.993, 1.662, 19.84], [10.082, 0.28, 26.76], [4.778, 6.889, 24.752], [1.318, 5.346, 23.303], [6.582, 6.998, 28.153], [1.33, 0.597, 28.581], [2.445, 5.433, 15.496], [4.793, 0.106, 23.209], [1.327, 3.039, 28.53], [3.025, 6.548, 22.972], [10.083, 6.474, 22.986], [4.826, 3.04, 28.534], [8.394, 5.369, 23.192], [3.079, 2.996, 26.574], [9.851, 0.004, 19.092], [6.564, 2.693, 24.41], [8.329, 5.85, 28.587], [2.563, 3.126, 19.558], [1.311, 4.131, 24.955], [1.308, 6.845, 24.764], [1.359, 1.607, 24.701], [10.08, 8.254, 26.574], [6.58, 8.252, 26.57], [6.57, 7.902, 24.45], [10.081, 7.001, 28.159], [4.831, 5.849, 28.576], [3.072, 9.338, 23.006], [10.082, 3.004, 26.573], [8.246, 4.134, 24.843], [3.082, 6.995, 28.149], [3.081, 8.248, 26.565], [10.082, 1.747, 28.154], [6.582, 0.279, 26.763], [6.582, 1.745, 28.158], [3.092, 2.708, 24.449], [8.332, 0.571, 16.904], [8.332, 0.597, 28.58], [1.331, 9.662, 27.052], [3.081, 1.745, 28.158], [10.083, 7.924, 24.446], [3.017, 4.067, 23.022], [8.33, 8.292, 28.526], [3.049, 7.974, 24.451], [4.83, 8.29, 28.524], [8.333, 3.039, 28.528], [4.83, 4.407, 27.055], [6.582, 5.527, 26.764], [8.331, 4.414, 27.058], [4.84, 1.608, 24.675], [6.716, 9.952, 19.006], [8.348, 6.873, 24.714], [1.333, 8.291, 28.525], [4.832, 9.661, 27.052], [4.871, 9.405, 24.89], [8.318, 0.134, 23.287], [1.333, 5.85, 28.582], [6.547, 6.392, 23.069], [6.576, 3.0, 26.577], [10.302, 2.856, 19.392], [8.652, 3.724, 15.026], [3.979, 7.846, 16.066], [4.73, 5.219, 21.178], [6.429, 3.912, 22.742], [7.751, 10.188, 15.495], [4.868, 4.133, 24.908], [10.446, 5.115, 16.223], [1.194, 0.248, 14.673], [1.703, 1.131, 16.242], [1.256, 5.24, 21.002], [6.234, 4.378, 20.788], [0.961, 3.465, 14.368], [0.973, 10.411, 21.062], [9.106, 1.558, 18.624], [5.023, 10.17, 21.112], [6.571, 7.695, 20.479], [9.228, 7.493, 20.541], [10.076, 1.179, 22.997], [6.568, 9.464, 20.614], [8.727, 4.611, 16.835], [1.186, 4.073, 19.603], [7.943, 7.678, 18.165], [4.876, 2.791, 16.472], [5.853, 2.872, 20.154], [0.327, 1.891, 16.976], [1.208, 7.876, 21.358], [10.217, 9.233, 20.72], [3.101, 2.293, 15.933], [2.57, 7.324, 15.316], [3.094, 1.301, 22.896], [6.609, 1.213, 22.921], [8.024, 6.593, 19.439], [5.538, 1.458, 17.26], [6.641, 9.209, 22.904], [10.121, 4.0, 22.979], [8.304, 1.618, 24.732], [2.258, 10.493, 17.322], [4.72, 4.04, 17.578], [3.238, 7.428, 19.529], [0.635, 8.363, 19.015], [10.077, 9.165, 22.752], [6.017, 3.27, 15.083], [9.184, 9.898, 14.355], [1.624, 7.09, 19.81], [9.208, 5.373, 18.515], [7.178, 8.688, 15.899], [7.406, 5.563, 16.457], [1.446, 5.456, 18.49]]}, "structure_after_r2SCAN": {"cell_angstrom": [10.5, 10.5, 34.0], "elements": "O O Si O Si Si Si O O O O Si O O O O O O O Si O Si O Si O Si Si O O Si O Si O O O O O Si O O Si O Si Si O O Si O O O O Si Si O O O Si O Si O O O O O O O O Si O Si Si O Hf O O Hf O Hf O O Hf O Hf O O O O O Hf Hf O O Hf O O O O Hf O O Hf O O O O O O O Hf Hf O O O O Hf O Hf O Hf Hf O O Hf Hf Hf O O Hf O O Hf O Hf O O O O Hf O Hf O O O O O O O O Mo O O O Mo O Mo O O Mo O O O O Mo Mo Mo O Mo O O O Mo O Mo O O Mo O O O O O O O O O O O Mo O O O O", "tags": "011100011011011010010101011011011011110001000101111110110001100010011101221111111222212112211211212112111122122121222221122211212222211122112121111111111111111111111111111111111111111111111111", "positions_angstrom": [[1.367, 3.552, 9.444], [1.843, 5.105, 11.549], [6.958, 4.801, 9.906], [4.834, 4.035, 12.633], [2.68, 0.043, 7.649], [1.785, 3.06, 7.948], [7.221, 2.867, 6.333], [4.632, 9.305, 13.471], [8.802, 8.95, 11.279], [1.906, 1.447, 7.881], [6.493, 10.085, 11.923], [4.002, 8.042, 12.697], [5.672, 4.278, 9.036], [1.123, 8.149, 15.945], [4.875, 6.716, 12.968], [3.459, 10.0, 8.995], [1.294, 2.578, 11.964], [0.466, 3.497, 7.023], [2.461, 7.602, 8.975], [0.192, 3.033, 13.064], [6.526, 1.433, 5.932], [0.872, 4.971, 15.128], [8.234, 2.994, 7.685], [7.74, 10.097, 10.893], [9.153, 5.465, 6.955], [5.721, 5.407, 12.59], [7.484, 2.389, 11.348], [6.089, 9.77, 7.166], [8.365, 1.088, 10.968], [5.563, 0.062, 13.164], [8.081, 5.749, 9.274], [10.406, 8.739, 11.212], [7.476, 2.662, 12.936], [5.876, 3.805, 6.546], [9.953, 1.613, 13.323], [0.139, 7.132, 11.524], [6.269, 5.649, 11.096], [2.009, 3.584, 10.924], [10.291, 7.312, 8.268], [7.688, 7.738, 7.743], [4.943, 3.433, 7.856], [5.93, 2.187, 10.917], [8.811, 6.591, 8.076], [9.366, 3.856, 6.803], [3.839, 0.305, 6.501], [3.794, 8.369, 11.13], [5.399, 0.698, 6.898], [3.487, 2.934, 10.81], [10.018, 4.386, 12.376], [6.938, 5.153, 13.614], [2.58, 7.803, 13.423], [0.507, 5.737, 12.296], [7.326, 3.681, 14.217], [5.242, 8.067, 8.956], [7.938, 3.649, 10.484], [6.206, 5.191, 19.603], [3.756, 8.474, 9.527], [8.5, 3.417, 5.413], [6.584, 8.789, 8.333], [4.604, 1.358, 12.889], [0.612, 6.049, 13.896], [1.533, 9.385, 7.352], [3.312, 3.668, 7.646], [7.314, 9.8, 9.382], [6.529, 0.32, 14.47], [0.505, 9.265, 9.745], [5.182, 1.82, 8.088], [10.563, 0.138, 13.634], [8.298, 2.872, 17.592], [4.688, 2.622, 11.848], [1.046, 8.33, 8.531], [0.486, 9.732, 12.362], [7.986, 9.306, 27.552], [4.488, 0.241, 29.079], [7.8, 5.03, 21.499], [1.109, -0.143, 23.698], [0.894, 9.052, 25.318], [4.295, 5.125, 23.764], [8.082, 9.02, 25.374], [8.155, 9.776, 21.614], [9.746, 2.33, 24.968], [9.733, 5.174, 27.27], [0.981, 4.054, 27.556], [2.736, -0.082, 27.267], [2.734, 5.165, 27.261], [8.002, 1.478, 19.95], [9.736, -0.077, 27.259], [4.4, 6.552, 25.224], [0.949, 4.992, 23.794], [6.235, 6.641, 28.652], [0.983, 0.24, 29.08], [2.345, 5.484, 15.635], [4.472, -0.239, 23.704], [0.981, 2.682, 29.03], [2.643, 6.238, 23.431], [9.729, 6.158, 23.47], [4.48, 2.683, 29.034], [8.053, 5.039, 23.707], [2.733, 2.639, 27.074], [9.794, -0.189, 19.207], [6.245, 2.363, 24.943], [7.982, 5.493, 29.086], [2.661, 2.955, 20.0], [0.952, 3.77, 25.431], [0.964, 6.477, 25.269], [1.047, 1.258, 25.178], [9.734, 7.896, 27.073], [6.234, 7.894, 27.069], [6.21, 7.56, 24.945], [9.735, 6.644, 28.658], [4.485, 5.492, 29.075], [2.727, 9.015, 23.466], [9.736, 2.647, 27.072], [7.91, 3.786, 25.365], [2.735, 6.638, 28.648], [2.735, 7.891, 27.065], [9.736, 1.39, 28.654], [6.236, -0.078, 27.262], [6.236, 1.388, 28.657], [2.775, 2.37, 24.955], [8.307, 0.339, 17.034], [7.986, 0.24, 29.08], [0.984, 9.305, 27.551], [2.735, 1.388, 28.658], [9.733, 7.543, 25.012], [2.694, 3.749, 23.54], [7.984, 7.935, 29.025], [2.675, 7.658, 24.943], [4.484, 7.933, 29.023], [7.987, 2.682, 29.027], [4.484, 4.05, 27.555], [6.236, 5.169, 27.264], [7.985, 4.057, 27.557], [4.506, 1.253, 25.167], [6.416, 9.762, 19.435], [7.984, 6.487, 25.223], [0.987, 7.934, 29.024], [4.486, 9.304, 27.551], [4.514, 9.05, 25.367], [7.936, -0.181, 23.822], [0.987, 5.492, 29.081], [6.182, 6.033, 23.557], [6.23, 2.643, 27.076], [10.371, 2.674, 19.481], [8.672, 3.66, 15.051], [3.838, 7.91, 16.027], [4.527, 4.802, 21.682], [6.42, 3.523, 23.174], [7.857, 10.052, 15.542], [4.581, 3.792, 25.332], [10.36, 5.106, 16.358], [1.386, 0.294, 14.57], [1.829, 1.025, 16.246], [1.024, 4.601, 21.562], [6.122, 4.096, 21.351], [0.94, 3.491, 14.448], [0.609, 10.097, 21.443], [9.161, 1.325, 18.765], [4.784, 9.934, 21.592], [6.428, 7.492, 20.929], [9.046, 7.614, 20.226], [9.729, 0.792, 23.533], [6.343, 9.286, 21.05], [8.637, 4.51, 16.983], [1.222, 3.822, 20.021], [7.015, 7.348, 18.304], [4.964, 2.637, 16.516], [5.905, 2.669, 20.487], [0.407, 1.579, 17.061], [0.693, 7.38, 21.701], [9.911, 8.796, 21.408], [3.136, 2.315, 16.024], [2.45, 7.353, 15.267], [2.773, 0.992, 23.362], [6.273, 0.909, 23.42], [7.5, 6.406, 19.599], [5.572, 1.214, 17.195], [6.307, 8.893, 23.422], [9.737, 3.658, 23.495], [7.959, 1.257, 25.278], [2.519, 10.331, 17.185], [4.925, 3.796, 17.721], [3.256, 7.19, 20.357], [1.088, 8.335, 19.21], [9.726, 8.739, 23.217], [6.037, 3.131, 15.073], [9.359, 9.885, 14.466], [1.6, 6.996, 20.099], [8.848, 5.357, 18.622], [7.384, 8.498, 15.87], [7.224, 5.284, 16.508], [1.432, 5.373, 19.025]]}, "run_times": ["melt and quench of 2 cells with the learned potential PET-MAD, 64 runs (192 atoms): 2,609 to 7,186 s each on 4 vCPUs (AMD EPYC, Intel Xeon).", "r²SCAN relaxation, 127 runs (192 atoms): 134 to 1,825 s each on 16 vCPUs (AMD EPYC, Intel Xeon).", "HSE06 single point, 4 runs (192 atoms): 673 to 874 s each on 16 vCPUs (AMD EPYC)."]}